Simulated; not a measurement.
{"reaction": "Rh(EtCp)(chd) + NH3 → Rh(NH2)(chd) + EtCpH", "what": "Exchange of EtCp in (1,3-cyclohexadiene)(ethylcyclopentadienyl)rhodium with NH3, in the gas", "ligands": {"EtCp": "ethylcyclopentadienyl", "chd": "1,3-cyclohexadiene", "NH2": "amido"}, "about": "Each species is calculated as one uncharged molecule in vacuum, in its lowest form found, whatever its form in a real solid, liquid or vapour. Molecules are chosen to fill series, and some have never been made.", "series": ["Exchange of X in Rh(chd)X with NH3, in the gas"], "method": {"program": "The DFT code, in Gaussian basis sets, with all electrons and scalar relativity (X2C).", "structures": "Shapes, conformers and spins were searched with the learned potential OrbMol-v2. The lowest few of each spin were then relaxed in PBE0-D3(BJ), which also gave the harmonic vibrations. That used x2c-TZVPPall on C and H, and the energies' basis on other atoms.", "energies": "Single points on those structures, each with a search for lower electronic states, in x2c-TZVPPall (quadruple zeta from K on) with added diffuse functions, and with no counterpoise correction. Open shells are unrestricted, and so is a singlet where that lowers it. Each species has the spin that is lowest in ωB97M-V, which is the main method. ωB97M(2) is a double hybrid. Its second-order term can fail badly for a partly filled d shell, above all in the first row.", "CCSD(T)": "On restricted Hartree–Fock orbitals, in x2c-TZVPPall, plus MP2's change on going to x2c-QZVPPall with added diffuse functions. Hf to Hg instead have cc-pwCVTZ-PP and cc-pwCVQZ-PP, with core potentials. The valence is correlated, with any shells just under it, and the rest is frozen. It isn't extrapolated to a complete basis.", "thermal_terms": "An ideal gas at 1 bar, of rigid rotors with PBE0-D3(BJ)'s unscaled harmonic vibrations. The entropy of modes under about 100 cm⁻¹ is damped by Grimme's formula. Only one conformer counts, so entropies and free energies of floppy molecules are rough. All the methods share these terms, and the spin–orbit shift.", "charges_and_bond_orders": "Intrinsic charges and spin populations come from the DFT code's own form of intrinsic atomic orbitals, and bond orders are Wiberg–Mayer indices in similar orbitals.", "spin_orbit_coupling": "Its shift is that of self-consistent two-component PBE0, in a triple-zeta basis with spin–orbit core potentials on heavy atoms. A light degenerate radical has its first-order lowering instead, and a free F, Cl or Br atom has its hydride's shift plus that lowering (an atom's from the DFT code's built-in PBE atom)."}, "check_against_measurements": "This reaction counts as unchecked, as the check had too few cases like it. On 30 measured exchange enthalpies (nearly all the mean, per ligand, of replacing all of a centre's halides, methyls or hydrides with HF or water), ωB97M-V is off by a mean of 5 kJ/mol (11%), and passes the marks that were set beforehand.", "check_of_the_search": "Of 139 random reactions that were searched again, with 2.5 times the effort and other random starts, 0 of 263 species and 2 of 32 saddles came out over 4 kJ/mol lower. The largest fall in a barrier was 41 kJ/mol (13%). The reaction enthalpies moved by a mean of 0.1 kJ/mol (0.04%). That leaves out 1 whose repeat hadn't ended.", "products_less_reactants": {"enthalpy_at_298_K_kJ_per_mol": {"ωB97M-V": 208.7, "PBE0-D3(BJ)": 200.5, "r²SCAN-D4": 191.4, "ωB97M(2)": 227.9, "CCSD(T)": 211.7}, "agreement": "The 5 values agree on its sign. They span 36 kJ/mol, or 17% of ωB97M-V's.", "its_parts_kJ_per_mol": {"ωB97M-V electronic energy": 212.8, "spin–orbit shift": -0.1, "PBE0-D3(BJ) zero-point energy": -1.8, "heating to 298 K": -2.2}, "PBE0-D3(BJ)_entropy_at_298_K_J_per_mol_K": 50, "ωB97M-V_Gibbs_energy_at_1_bar_kJ_per_mol": {"298 K": 194, "500 K": 183, "700 K": 172}, "D3(BJ)_dispersion's_part_of_PBE0's_value_kJ_per_mol": 17.1}, "barrier": {"path": "One step, in the reactant's spin, in which one molecule of the co-reactant binds to the centre, and passes a hydrogen to the leaving ligand's donor atom. No other mechanism was searched, and one may be faster. Any complex of the two reactants isn't calculated here. Where a Lewis acid meets a base such as NH3 or H2O, the barrier from their complex can be higher by 100 kJ/mol or more.", "search": "It's the lowest found in 32 tries with the learned potential OrbMol-v2, refined in PBE0-D3(BJ). Only the potential's own saddle, which lies close by, was followed downhill to both sides.", "check_against_measurements": "This kind of step is unchecked, as the check had no such case. A check on 9 measured activation energies (of β-hydride elimination from alkyls of B, Al and Ga, and of the decay of SiH4, Si2H6 and GeH4) missed its marks, as only 5 gave a saddle in PBE0. With ωB97M-V added for such saddles, 9 of the same cases give one, and ωB97M-V is off by a mean of 10 kJ/mol (6.3%), and most on Si2H6, whose saddle lies under its products. Its changes between like molecules are 83% off, and too few are clear for a verdict.", "notes": ["In enthalpy the saddle lies below the separate products, so parting those takes more than this barrier."], "from_the_separate_reactants_to_the_saddle_without_tunnelling": {"enthalpy_at_298_K_kJ_per_mol": {"ωB97M-V": 170.6, "PBE0-D3(BJ)": 156.5, "r²SCAN-D4": 139.0, "ωB97M(2)": 177.4, "CCSD(T)": 171.0}, "agreement": "The 5 values agree on its sign. They span 38 kJ/mol, or 23% of ωB97M-V's.", "its_parts_kJ_per_mol": {"ωB97M-V electronic energy": 178.0, "spin–orbit shift": -0.2, "PBE0-D3(BJ) zero-point energy": -3.2, "heating to 298 K": -3.9}, "PBE0-D3(BJ)_entropy_at_298_K_J_per_mol_K": -152, "ωB97M-V_Gibbs_energy_at_1_bar_kJ_per_mol": {"298 K": 216, "500 K": 248, "700 K": 279}, "D3(BJ)_dispersion's_part_of_PBE0's_value_kJ_per_mol": -17.0}, "saddle_in_PBE0-D3(BJ)": {"imaginary_wavenumber_cm⁻¹": 463, "breaking": [{"bond": "N–H", "length_Å": 1.608, "order": 0.24}, {"bond": "Rh–C", "length_Å": 3.121, "order": 0.0}], "forming": [{"bond": "C–H", "length_Å": 1.198, "order": 0.63}, {"bond": "Rh–N", "length_Å": 2.049, "order": 0.55}], "moving_hydrogen's_intrinsic_charge_e": 0.24, "centre's_intrinsic_charge_e": 0.64, "atoms_Å": "Rh 0.000 0.000 0.000; C 2.182 -0.784 2.089; C 1.126 0.223 2.307; C 0.187 0.237 3.466; C -0.721 -0.982 3.563; C 1.287 1.237 1.374; C 2.448 0.924 0.554; C 3.012 -0.222 1.022; H 2.654 -1.235 2.959; H -0.423 1.143 3.417; H 0.776 0.311 4.388; H -1.388 -1.026 2.699; H -0.141 -1.906 3.585; H -1.331 -0.946 4.468; H 0.802 2.201 1.418; H 2.806 1.524 -0.271; H 3.874 -0.718 0.596; C -2.133 2.047 0.091; C -2.862 0.701 0.136; C -1.986 -0.402 -0.400; C -1.255 -0.232 -1.614; C -0.635 1.052 -1.721; C -0.835 1.943 -0.661; H -2.766 2.819 -0.364; H -1.920 2.396 1.105; H -3.160 0.460 1.158; H -3.787 0.737 -0.451; H -2.320 -1.410 -0.174; H -1.094 -1.012 -2.346; H 0.094 1.244 -2.499; H -0.210 2.830 -0.648; N 0.386 -1.953 0.482; H 1.597 -1.644 1.494; H -0.342 -2.358 1.064; H 0.422 -2.541 -0.346"}}, "rates": {"method": "Transition-state theory for this one path, with no tunnelling or recrossing, for a free precursor molecule in 100 Pa of the co-reactant. It's capped where the step or its reverse would outrun the collisions of hard spheres 5 Å across. Where the two bind by over about 90 kJ/mol, most of the precursor can be held as their complex, and reacts more slowly than this. It's the forward rate alone, in the high-pressure limit, so a small molecule at a reactor's pressure can be far slower, and a surface far faster. The rates aren't checked against measurements, and an error of 10 kJ/mol changes one 8-fold at 300 °C. The methods share their entropies, whose error can be tenfold too, and isn't in the spread.", "200 °C": {"log10_of_the_rate_per_s": {"ωB97M-V": -16.9, "PBE0-D3(BJ)": -15.3, "r²SCAN-D4": -13.4, "ωB97M(2)": -17.6, "CCSD(T)": -16.9}, "spread_across_methods_in_powers_of_ten": 4.2, "in_ωB97M-V": {"set_by": "the saddle", "ΔH_kJ_per_mol": 171, "log10_of_the_prefactor_of_exp(−ΔH/RT)_per_s": 2.0}}, "300 °C": {"log10_of_the_rate_per_s": {"ωB97M-V": -13.5, "PBE0-D3(BJ)": -12.3, "r²SCAN-D4": -10.7, "ωB97M(2)": -14.2, "CCSD(T)": -13.6}, "spread_across_methods_in_powers_of_ten": 3.5, "in_ωB97M-V": {"set_by": "the saddle", "ΔH_kJ_per_mol": 171, "log10_of_the_prefactor_of_exp(−ΔH/RT)_per_s": 2.1}}, "400 °C": {"log10_of_the_rate_per_s": {"ωB97M-V": -11.2, "PBE0-D3(BJ)": -10.1, "r²SCAN-D4": -8.7, "ωB97M(2)": -11.7, "CCSD(T)": -11.2}, "spread_across_methods_in_powers_of_ten": 3.0, "in_ωB97M-V": {"set_by": "the saddle", "ΔH_kJ_per_mol": 172, "log10_of_the_prefactor_of_exp(−ΔH/RT)_per_s": 2.2}}}, "species": [{"species": "Rh(EtCp)(chd)", "name": "(1,3-cyclohexadiene)(ethylcyclopentadienyl)rhodium", "formula": "C13H17Rh", "spin": "singlet", "spins_tried": ["singlet", "triplet"], "starts_relaxed": {"by the learned potential": 58, "by DFT, until clearly higher": 5}, "in_PBE0-D3(BJ)": {"bonds_to_the_centre": [{"ligand": "EtCp", "count": 1, "binds": "by 5 of its 5 possible donor atoms", "distances_Å": {"Rh–C": [2.192, 2.196, 2.208, 2.253, 2.269]}, "sum_of_those_bonds'_orders": 1.15, "ligand's_intrinsic_charge_e": -0.36}, {"ligand": "chd", "count": 1, "binds": "by 4 of its 4 possible donor atoms", "distances_Å": {"Rh–C": [2.088, 2.09, 2.12, 2.126]}, "sum_of_those_bonds'_orders": 1.83, "ligand's_intrinsic_charge_e": -0.32}], "angles_degrees": {"EtCp–Rh–chd": [176]}, "centre's_charge_e": {"intrinsic": 0.69, "Bader": 0.47}, "dipole_moment_D": 0.51, "highest_filled_level_eV": -5.54, "orbital_gap_eV": 5.3, "zero_point_energy_kJ_per_mol": 698.4, "entropy_at_298_K_J_per_mol_K": 473, "strongest_harmonic_infrared_bands_[cm⁻¹,km/mol]": [[820, 41], [3025, 158], [3091, 31], [3128, 56], [3146, 40]], "atoms_Å": "Rh 0.000 0.000 0.000; C 0.907 -1.200 1.594; C 0.631 0.106 2.113; C -0.264 0.406 3.272; C -0.862 1.802 3.255; C 1.454 1.030 1.405; C 2.188 0.319 0.429; C 1.846 -1.060 0.542; H 0.475 -2.122 1.949; H 0.307 0.267 4.197; H -1.062 -0.340 3.295; H -0.087 2.569 3.308; H -1.430 1.969 2.338; H -1.529 1.950 4.105; H 1.486 2.095 1.566; H 2.888 0.741 -0.276; H 2.243 -1.861 -0.062; C -2.665 -1.242 -0.645; C -1.744 -1.689 -1.780; C -0.572 -0.746 -1.906; C -0.755 0.665 -1.832; C -1.611 1.080 -0.773; C -2.120 0.003 0.011; H -3.681 -1.052 -1.013; H -2.754 -2.028 0.108; H -1.368 -2.697 -1.594; H -2.286 -1.735 -2.733; H 0.231 -1.091 -2.552; H -0.200 1.377 -2.429; H -1.745 2.125 -0.525; H -2.600 0.277 0.947"}}, {"species": "NH3", "name": "ammonia", "formula": "H3N", "smiles": "N", "spin": "singlet"}, {"species": "Rh(NH2)(chd)", "name": "amido(1,3-cyclohexadiene)rhodium", "formula": "C6H10NRh", "spin": "singlet", "spins_tried": ["singlet", "triplet"], "starts_relaxed": {"by the learned potential": 54, "by DFT, until clearly higher": 2}, "in_PBE0-D3(BJ)": {"bonds_to_the_centre": [{"ligand": "NH2", "count": 1, "distances_Å": {"Rh–N": 1.904}, "bond_order": 0.82, "relaxed_force_constant_N_per_m": 325, "ligand's_intrinsic_charge_e": -0.39}, {"ligand": "chd", "count": 1, "binds": "by 4 of its 4 possible donor atoms", "distances_Å": {"Rh–C": [2.062, 2.075, 2.093, 2.106]}, "sum_of_those_bonds'_orders": 2.09, "ligand's_intrinsic_charge_e": -0.15}], "angles_degrees": {"N–Rh–chd": [159]}, "centre's_charge_e": {"intrinsic": 0.54, "Bader": 0.53}, "dipole_moment_D": 0.9, "highest_filled_level_eV": -5.89, "orbital_gap_eV": 4.78, "zero_point_energy_kJ_per_mol": 394.9, "entropy_at_298_K_J_per_mol_K": 377, "strongest_harmonic_infrared_bands_[cm⁻¹,km/mol]": [[404, 53], [578, 22], [610, 72], [673, 36], [3032, 71]], "atoms_Å": "Rh 0.000 0.000 0.000; N -1.752 -0.716 0.210; H -2.108 -0.878 1.144; H -2.470 -0.947 -0.461; C 0.528 1.003 -2.657; C 1.202 -0.374 -2.592; C 1.549 -0.736 -1.169; C 2.073 0.242 -0.279; C 1.427 1.496 -0.327; C 0.362 1.582 -1.273; H 1.111 1.701 -3.269; H -0.453 0.925 -3.129; H 0.539 -1.141 -2.996; H 2.112 -0.399 -3.204; H 1.862 -1.763 -1.006; H 2.764 -0.001 0.518; H 1.613 2.254 0.423; H -0.292 2.445 -1.195"}}, {"species": "EtCpH", "name": "1-ethylcyclopentadiene", "formula": "C7H10", "smiles": "CCC1=CC=CC1", "spin": "singlet"}], "run_times": ["search over shapes, conformers and spins, with the learned potential OrbMol-v2, 4 runs (4 to 31 atoms): 11 to 490 s each on 4 vCPUs (AMD EPYC).", "PBE0-D3(BJ) relaxations and vibrations, in the DFT code (31 atoms): 662 s on 16 vCPUs (AMD EPYC).", "single points in four functionals, with PBE0's charges and bond orders, in the DFT code, 2 runs (31 to 35 atoms): 234 to 556 s each on 16 vCPUs (AMD EPYC).", "PBE0-D3(BJ) relaxations and vibrations, in the DFT code (4 atoms): 7 s on 4 vCPUs (AMD EPYC).", "single points in four functionals, with PBE0's charges and bond orders, in the DFT code (4 atoms): 15 s on 4 vCPUs (AMD EPYC).", "PBE0-D3(BJ) relaxations and vibrations, in the DFT code, 2 runs (17 to 18 atoms): 26 to 288 s each on 8 vCPUs (AMD EPYC).", "single points in four functionals, with PBE0's charges and bond orders, in the DFT code, 2 runs (17 to 18 atoms): 40 to 317 s each on 8 vCPUs (AMD EPYC).", "PBE0 single points without and with spin–orbit coupling, in the DFT code, 2 runs (31 to 35 atoms): 25 to 49 s each on 16 vCPUs (AMD EPYC).", "CCSD(T) in a triple-zeta basis, and MP2 in a quadruple-zeta one, in the DFT code (31 atoms): 112 s on one H100.", "PBE0 single points without and with spin–orbit coupling, in the DFT code, 2 runs (4 to 17 atoms): 3 to 6 s each on 4 vCPUs (AMD EPYC).", "CCSD(T) in a triple-zeta basis, and MP2 in a quadruple-zeta one, in the DFT code (4 atoms): 3 s on 4 vCPUs (AMD EPYC).", "PBE0 single points without and with spin–orbit coupling, in the DFT code (18 atoms): 16 s on 8 vCPUs (AMD EPYC).", "CCSD(T) in a triple-zeta basis, and MP2 in a quadruple-zeta one, in the DFT code, 2 runs (17 to 18 atoms): 94 to 437 s each on 16 vCPUs (AMD EPYC).", "search for the saddle point, with the learned potential OrbMol-v2 (35 atoms): 930 s on 4 vCPUs (AMD EPYC).", "PBE0-D3(BJ) saddle search and vibrations, in the DFT code (35 atoms): 320 s on 16 vCPUs (AMD EPYC).", "CCSD(T) in a triple-zeta basis, and MP2 in a quadruple-zeta one, in the DFT code (35 atoms): 184 s on one H200."]}